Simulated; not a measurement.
{"formula": "TaV4W", "space_group": "F-43m", "property": "surface energy and work function", "of": {"face": "(1 1 1)", "terminations": ["W, with V at 0.51 Å beneath it as cut", "3 V, with Ta at 1.52 Å beneath it as cut"]}, "method": {"name": "r²SCAN on a slab", "program": "dft", "known_error": "In our r²SCAN tests, work functions were 0.2 eV too low on average and up to 0.7 (37 faces of 16 crystals), and five elements' mean surface energies within 21% of measurement; compounds' are untested."}, "notes": ["The surface stress is rough: in our test on one face of a metal, it went from 0.8 to 1.9 N/m with the mesh and the thickness.", "The cut breaks 28.0 V–W (2.91 Å), 14.0 Ta–V (2.91 Å), 14.0 V–V (2.49 Å) and 4.7 Ta–W (3.04 Å) bonds per nm², for the two new faces together.", "The slab's two sides differ, so its energy and stress are their means, and any pair of numbers is in the order of the terminations.", "The slab is bare and stoichiometric. A learned potential (PET-OMat) chose its cut and starting positions, from which r²SCAN relaxed it, with its middle held. A reconstruction may have been missed, and no other thickness was tried.", "The values leave out spin–orbit coupling."], "values": {"mean_surface_energy_J_per_m2": 3.36, "work_function_eV": [4.39, 4.66], "mean_tensile_surface_stress_averaged_over_directions_N_per_m": 2.8, "outer_atoms_move_out_from_slab_middle_A": [{"W": -0.31}, {"V": -0.07}]}, "structure": {"cell": {"a": 7.029}, "sites": [["Ta", "4a", 0, 0, 0], ["V", "16e", 0.625, 0.625, 0.625], ["W", "4c", 0.25, 0.25, 0.25]], "relaxed_in": "r²SCAN", "starting_structure": "a calculated one from the Open Quantum Materials Database", "slab": {"atoms": 24, "thickness_A": 16.2, "surface_cell": {"a": 4.97, "b": 4.97, "gamma": 120.0}}}, "ground_state": {"method": "r²SCAN", "program": "dft", "energy_above_hull_meV_per_atom": 0, "magnetic_order": "none"}, "notes_on_the_results": {"notes": ["Another cut of this face gives 3.36 J/m², as the mean of its two sides."]}, "run_times": {"this_property": ["The learned potential PET-OMat, first guess at the structure, which DFT may not use (6 atoms): 9 s on 4 vCPUs (Intel Xeon).", "The learned potential PET-OMat, screening and relaxations of candidate slabs, 3 runs (at most 112 atoms): from 39 s (1 face) to 1.7 min (7 faces) on 16 vCPUs, summing to 3.3 min.", "r²SCAN relaxation in a fixed cell, 7 runs (cell with vacuum): from 20 s (24 atoms, 64 k-points, 5 steps) to 3.2 min (30 atoms, 64 k-points, 8 steps) on 16 vCPUs, summing to 10 min.", "r²SCAN single point, 9 runs: from 24 s (24 atoms, 121 k-points, cell with vacuum) to 90 s (48 atoms, 66 k-points, cell with vacuum) on 16 vCPUs, summing to 7.7 min.", "r²SCAN single point, 3 runs (6 atoms): from 51 s (1,936 k-points) to 3.3 min (3,751 k-points) on 4 vCPUs, summing to 5.0 min.", "Together these used 6.1 vCPU-hours.", "These runs were for 7 cuts of its faces together."]}}